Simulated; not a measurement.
{"formula": "Cr2S3", "space_group": "R-3", "property": "orbital make-up of the electronic states", "method": {"name": "r²SCAN, with Löwdin's projections of the states", "program": "our DFT code", "known_error": "In our tests on 61 crystals, our DFT code and VASP agreed within 0.05 eV on a centre and 1 point on a share nine times in ten, but another choice of orbitals often changes a share by 10 to 60% of itself, and typically moves a centre by 0.1 eV, or by 0.3 for an early metal's d and 0.7 for a metal's p."}, "notes": ["Our DFT code projects the states on free atoms' orbitals, made orthogonal by Löwdin's method, and our own script averages over energy, so counts and shares are approximate.", "A shell's centre is the mean energy of the middle 80% of its filled states, over all its element's atoms, and its marks are the means around their 10% and 90% points. Its count includes its share of the bonds, so a formally empty shell has one too.", "Energies are from the valence-band top, and states are counted down to −17 eV. A shell may have gaps between its marks, so its centre is a mean and needn't be a level. Weight in a distant band can pull a mark far out, and the centre too.", "The shares of the highest filled and the lowest empty state are means over any states that are degenerate with them. Those within 0.3 eV can differ, since a flatter band nearby can outweigh that state.", "The rest of the states lies in shells that aren't named, such as most elements' outer s, or in no orbital, as between the atoms. Most metals' empty p shells aren't projected on, so their neighbours' counts and shares take in part of that weight.", "The remaining notes are on the crystal's structure and ground state.", "r²SCAN can choose the wrong magnetic order, or give one to a crystal that really has none."], "caution": "The crystal's structure or ground state is in some doubt; see the notes after the results.", "values": {"filled_shells": {"Cr 3d": {"electrons_per_atom": 4.7, "centre_eV": -2.27, "lower_mark_eV": -5.6, "upper_mark_eV": -0.6}, "S 3p": {"electrons_per_atom": 4.7, "centre_eV": -3.07, "lower_mark_eV": -5.2, "upper_mark_eV": -0.8}}, "shares_within_0.3_eV_of_the_valence_band_top_percent": {"S 3p": 63, "Cr 3d": 35, "the rest": 3}, "shares_within_0.3_eV_of_the_conduction_band_bottom_percent": {"Cr 3d": 71, "S 3p": 18, "the rest": 11}, "shares_of_the_highest_filled_state_percent": {"S 3p": 96, "Cr 3d": 2, "the rest": 2}, "shares_of_the_lowest_empty_state_percent": {"Cr 3d": 79, "S 3p": 9, "the rest": 12}}, "structure": {"cell": {"a": 5.957, "c": 16.807}, "sites": [["Cr", "3a", 0, 0, 0], ["Cr", "3b", 0, 0, 0.5], ["Cr", "6c", 0, 0, 0.1735], ["S", "18f", 0.0058, 0.3247, 0.0867]], "relaxed_in": "r²SCAN", "starting_structure": "a calculated one from the Materials Project"}, "ground_state": {"method": "r²SCAN", "program": "our DFT code", "energy_above_hull_meV_per_atom": 0, "magnetic_order": "ferrimagnetic", "kind_of_order_is_decided_in_this_method": false}, "notes_on_the_results": {"notes": ["The remaining notes are on the crystal's structure and ground state.", "The magnetic order is undecided, since the runs disagree on how the lowest states rank. Its opposed Cr moments are equal, as in an antiferromagnet, and it counts as ferrimagnetic only because no symmetry relates their sites.", "Against the structure on which the magnetic orders were first compared, the lowest one's relaxation strains the crystal by up to 1.1% and shifts atoms by up to 0.08 Å.", "Without a U, the gap in r²SCAN of a compound with moments on an open d shell can be several times too narrow."]}, "run_times": {"this_property": ["Our DFT code, r²SCAN single point with density of states (10 atoms, 6×6×6 k-mesh, 11×11×11 k-mesh for the density of states, spin-polarised): 16 s on 16 vCPUs (AMD EPYC)."]}}